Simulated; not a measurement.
{"formula": "Mg6CuAg5", "space_group": "Cmmm", "property": "plasma frequency and Fermi velocity", "method": {"name": "r²SCAN", "program": "The DFT code and BoltzTraP2 26.3.1", "known_error": "In our tests on 28 metals, its plasma frequencies missed the measured ones by 13% in the median and were mostly too high, most of all in the magnets Fe and FeSn, at 1.7 and 2.6 times the measured."}, "notes": ["BoltzTraP2 interpolated the bands from 15675 irreducible k-points. The sums over the Fermi surface are at 300 K, without spin–orbit coupling. The plasma frequency is Drude's, unscreened. All electrons are taken to have one mean free path λ, which isn't calculated. Correlations that make electrons heavier are left out."], "values": {"plasma_frequency_eV": 7.89, "rms_fermi_velocity_1e5_m_per_s": 12.5, "resistivity_times_mean_free_path_1e-16_ohm_m2": 10.2, "lowest_plasma_frequency_eV": 7.64, "highest_plasma_frequency_eV": 8.05, "resistivity_times_mean_free_path_along_best_axis_1e-16_ohm_m2": 9.83, "resistivity_times_mean_free_path_along_worst_axis_1e-16_ohm_m2": 10.7}, "structure": {"cell": {"a": 4.637, "b": 13.913, "c": 6.537}, "sites": [["Mg", "4k", 0, 0, 0.242], ["Mg", "8n", 0, 0.3374, 0.2458], ["Cu", "2b", 0.5, 0, 0], ["Ag", "2c", 0.5, 0, 0.5], ["Ag", "4i", 0, 0.1686, 0], ["Ag", "4j", 0, 0.1686, 0.5]], "relaxed_in": "r²SCAN", "starting_structure": "a calculated one from the Alexandria database"}, "ground_state": {"method": "r²SCAN", "program": "dft", "energy_above_hull_meV_per_atom": 15, "magnetic_order": "none"}, "notes_on_the_results": {"notes": ["The plasma frequency is 8.05 eV along a, 7.98 along c and 7.64 along b, with a root mean square of 7.89. On their own k-mesh, these sums have 0.27 states per eV and atom at the Fermi level.", "The resistivity times λ is 9.83 × 10⁻¹⁶ Ω m² along a, 10.1 along c and 10.7 along b, with a harmonic mean of 10.2.", "The remaining notes are on the crystal's structure and ground state.", "The crystal's relaxation began in space group P2/m with 12 atoms in the primitive cell, and ended within 0.03 Å of the higher symmetry of space group Cmmm."]}, "run_times": {"this_property": ["r²SCAN single point with band energies, 34 runs (12 atoms, 192 k-points): from 16 s (bands at 108 k-points) to 41 s (bands at 922 k-points) on 16 vCPUs (AMD EPYC), summing to 16 min.", "BoltzTraP2, band interpolation and Boltzmann transport, 4 runs (12 atoms): from 15 s (8 bands, 108 irreducible k-points) to 38 s (9 bands, 2,072 irreducible k-points) on 4 vCPUs (AMD EPYC), summing to 89 s.", "BoltzTraP2, band interpolation and Boltzmann transport, 2 runs (12 atoms, 9 bands): 83 s (5,597 irreducible k-points) and 16 min (15,675 irreducible k-points) on 32 vCPUs (AMD EPYC).", "Together these used 14 vCPU-hours."]}}